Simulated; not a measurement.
{"formula": "Na4USe5", "space_group": "I4/m", "property": "orbital make-up of the electronic states", "method": {"name": "r²SCAN+rVV10, with Löwdin's projections of the states", "program": "our DFT code", "known_error": "In our tests on 61 crystals, our DFT code and VASP agreed within 0.05 eV on a centre and 1 point on a share nine times in ten, but another choice of orbitals often changes a share by 10 to 60% of itself, and typically moves a centre by 0.1 eV, or by 0.3 for an early metal's d and 0.7 for a metal's p."}, "notes": ["Our DFT code projects the states on free atoms' orbitals, made orthogonal by Löwdin's method, and our own script averages over energy, so counts and shares are approximate.", "A shell's centre is the mean energy of the middle 80% of its filled states, over all its element's atoms, and its marks are the means around their 10% and 90% points. Its count includes its share of the bonds, so a formally empty shell has one too.", "Energies are from the valence-band top, and states are counted down to −12 eV, or −17 for U 6d and Se 4p. A shell may have gaps between its marks, so its centre is a mean and needn't be a level. Weight in a distant band can pull a mark far out, and the centre too.", "In reality the 5f states of U are much changed by spin–orbit coupling and by correlation, which are left out, so their figures are only a rough guide.", "The shares of the highest filled and the lowest empty state are means over any states that are degenerate with them. Those within 0.3 eV can differ, since a flatter band nearby can outweigh that state.", "The rest of the states lies in shells that aren't named, such as most elements' outer s, or in no orbital, as between the atoms. Most metals' empty p shells aren't projected on, so their neighbours' counts and shares take in part of that weight.", "The d shell of U is wide enough to take in part of the neighbours' states, so its weight in the filled states can be too high.", "These states are calculated without spin–orbit coupling, which would split Se 4p.", "The remaining notes are on the crystal's structure and ground state.", "With spin–orbit coupling a gap in r²SCAN+rVV10 is usually too narrow, so it needn't be nearer the real one than the gap without."], "caution": "The crystal's structure or ground state is in some doubt; see the notes after the results.", "structure": {"cell": {"a": 9.263, "c": 5.737}, "sites": [["Na", "8h", 0.197, 0.4037, 0], ["U", "2a", 0, 0, 0], ["Se", "2b", 0, 0, 0.5], ["Se", "8h", 0.0877, 0.7276, 0]], "relaxed_in": "r²SCAN+rVV10", "starting_structure": "a calculated one from the Open Quantum Materials Database"}, "values": {"filled_shells": {"U 6d": {"electrons_per_atom": 2.9, "centre_eV": null, "lower_mark_eV": null, "upper_mark_eV": -1.5}, "U 5f": {"electrons_per_atom": 2.8, "centre_eV": -1.05, "lower_mark_eV": -1.8, "upper_mark_eV": -0.7}, "Se 4p": {"electrons_per_atom": 4.7, "centre_eV": -1.53, "lower_mark_eV": -2.8, "upper_mark_eV": -0.3}}, "shares_within_0.3_eV_of_the_valence_band_top_percent": {"Se 4p": 96, "U 5f": 2, "the rest": 1}, "shares_within_0.3_eV_of_the_conduction_band_bottom_percent": {"U 5f": 94, "Se 4p": 5, "the rest": 1}, "shares_of_the_highest_filled_state_percent": {"Se 4p": 97, "U 5f": 2, "the rest": 1}, "shares_of_the_lowest_empty_state_percent": {"U 5f": 99}}, "ground_state": {"method": "r²SCAN+rVV10", "program": "our DFT code", "energy_above_hull_meV_per_atom": 52, "magnetic_order": "none"}, "notes_on_the_results": {"notes": ["Part of U 6d lies far down, among the s bands, which pull its lower mark down to −11.8 eV, and can pull its centre too, which comes out at −3.77 eV, so neither is given as a value.", "The remaining notes are on the crystal's structure and ground state.", "At its size, the gap in r²SCAN+rVV10 is typically 20 to 40% too narrow, by our tests, and can be under half the real one."]}, "run_times": {"this_property": ["Our DFT code, r²SCAN+rVV10 single point with density of states (10 atoms, 6×6×6 k-mesh, 12×12×12 k-mesh for the density of states): 32 s on 16 vCPUs (AMD EPYC)."]}}